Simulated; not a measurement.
{"material": "amorphous SiO₂/largely crystalline HfO₂ with an oxide layer of 75% Sn and 25% La", "family": "dipole layers between amorphous silica and largely crystalline hafnia", "design": {"dopant": "Sn", "codopant": "La", "share": 25}, "added_cations_1e14_per_cm2": {"La": 1.81, "Sn": 5.44}, "method": "Learned potentials made this structure. NEP89 quenched the two films, and PET-MAD relaxed them, and then, with every mass set to 25 u, melted the middle of the stack at 5000 K, held it at 3200 K for 4.5 ps, cooled it to 1400 K in 9 ps and then to 100 K, and relaxed it. r²SCAN at 500 eV (PAW, Γ point, dipole correction) then relaxed it for up to 12 steps, towards 0.12 eV/Å. Atoms tagged 0 stayed where the potentials put them, and those tagged 2 moved as one body. The undoped stacks' and crystalline oxides' values were calculated beforehand in the DFT code, with the same PAW files. A threshold shift is the vacuum step of a blank, which is the same stack with a layer of HfO₂, less this stack's.", "check_against_measurements": "This method missed its check: for six elements, differences between mean shifts were 0.32 V off, where 0.25 was allowed and predicting no change gives 0.44. That supports a large change's direction, and not its size. The other quantities are unchecked. No measured shift was compared for Sn.", "limits": "There is no silicon channel, gate metal or fixed charge, and the layer was put at the interface by hand. The potentials have no explicit long-range electrostatics. PET-MAD's energies favour large dipoles more than r²SCAN's do, so it probably exaggerates differences between layers. The slab's free faces can set its gap. The melt's height is fixed by an assumed volume for each oxide, which the added thickness mostly repeats.", "note": "This is one small glass. Its step scatters from glass to glass by 0.6 to 1.2 V, depending on the layer, so only the mean of many is a prediction. A state's shares are as the DFT code divides it among the atoms, and another division would give other shares.", "zero_of_the_shifts": "The blank only adds HfO₂ to HfO₂, which should shift nothing, yet its vacuum step lies 0.26 ± 0.05 V from that of the stack with no layer, for an unknown cause. So the zero of these shifts is unsure by about that much, and those from the blank were mostly more negative than the measured ones. This layer's mean shift is negative from the blank and positive from the stack with no layer, so the calculation doesn't show which way it moves a threshold.", "threshold_shift_of_all_cells_V": {"mean": -0.218, "standard_error": 0.074, "cells": 124, "mean_from_the_stack_with_no_layer": 0.048}, "r2SCAN": {"vacuum_step_hafnia_less_silica_eV": -1.351, "slab_gap_eV": 3.56, "highest_filled_state_shares": {"Si": 0.0, "O": 0.96, "Hf": 0.04, "La": 0.0, "Sn": 0.0}, "lowest_empty_state_shares": {"Si": 0.02, "O": 0.6, "Hf": 0.05, "La": 0.02, "Sn": 0.32}, "threshold_shift_V": -0.041, "largest_force_left_eV_per_angstrom": 0.062, "dopants": {"La": {"effective_coordination_number": 5.38, "oxygen_bond_angstrom": 2.431, "share_of_its_oxygens_on_Si": 0.2, "share_of_its_oxygens_on_Hf": 0.6}, "Sn": {"effective_coordination_number": 4.8, "oxygen_bond_angstrom": 2.014, "share_of_its_oxygens_on_Si": 0.26, "share_of_its_oxygens_on_Hf": 0.48}}, "Si_O_Si_bridges": 44, "oxygens_on_one_Si": 7, "O_O_bonds": 0}, "structure_from_the_learned_potentials": {"cell_angstrom": [10.5, 10.5, 29.0], "elements": "Si O O O O O O O O O Si Si O Si O O O O O Si O O Si Si Si O O Si O O O O O Si Si Si Si O O O Si O Si O O Si O Si O O O O O O O Si Si O O Si O Si Si O O Si O O O O O Si Hf Hf O Hf Hf O O O Hf O Hf O O O O O O O O O O O Hf Hf O O O O O O O O O O O Hf O O O Hf O Hf Hf O Hf O O Hf O Hf Hf O O Hf O O Hf O O Hf Hf O Hf O O O Hf O Hf O O Hf La O O O O Sn O Sn Sn O O O O La O O O Sn Sn Sn O O O", "tags": "01001000000011111010000110011010001111010101011010101011001001100001111011121212221222222221112211222112122112121211121212221112211121211112122111111111111111111111111", "positions_angstrom": [[1.001, 0.464, 6.213], [0.675, 8.978, 9.775], [0.733, 9.462, 5.586], [10.414, 1.648, 5.871], [1.672, 10.102, 11.838], [9.079, 9.995, 8.55], [3.467, 5.588, 7.425], [7.79, 6.24, 5.225], [2.524, 7.428, 5.6], [0.857, 7.606, 7.538], [3.625, 1.691, 6.676], [9.263, 5.832, 5.807], [9.802, 8.953, 12.155], [3.149, 9.769, 12.717], [6.13, 2.308, 12.167], [8.554, 3.318, 12.17], [7.149, 5.487, 12.543], [1.061, 4.887, 7.774], [3.693, 8.477, 11.89], [0.24, 6.236, 8.167], [2.949, 3.075, 7.163], [9.174, 3.035, 7.904], [0.988, 7.881, 5.935], [8.29, 4.83, 11.605], [2.512, 3.663, 11.088], [4.939, 6.402, 5.276], [7.831, 2.153, 5.847], [0.779, 1.145, 11.668], [0.241, 6.221, 9.754], [4.55, 7.909, 7.357], [4.7, 1.727, 10.126], [6.599, 3.22, 7.904], [0.977, 0.293, 7.819], [2.572, 4.368, 8.037], [7.64, 2.09, 11.609], [0.051, 10.308, 9.064], [0.561, 5.991, 11.314], [7.585, 9.08, 10.372], [10.41, 6.859, 5.215], [2.634, 9.546, 14.207], [3.802, 6.824, 6.392], [7.766, 2.171, 9.998], [9.294, 2.764, 6.281], [8.03, 4.672, 9.949], [5.089, 1.95, 6.009], [5.093, 8.393, 10.939], [2.881, 4.133, 9.591], [7.906, 3.385, 8.882], [1.764, 2.241, 11.056], [3.947, 0.714, 7.91], [4.006, 0.646, 12.498], [9.305, 6.053, 7.432], [10.394, 0.812, 10.348], [6.349, 5.993, 7.387], [1.579, 4.815, 11.709], [4.633, 1.954, 11.727], [7.565, 9.588, 8.881], [6.233, 4.165, 5.45], [1.261, 7.36, 11.815], [6.339, 5.727, 5.78], [6.504, 0.295, 8.655], [4.969, 0.476, 9.132], [0.654, 8.784, 11.371], [2.498, 0.951, 5.765], [7.126, 8.416, 7.862], [6.422, 2.822, 6.317], [9.533, 4.225, 5.555], [9.609, 5.713, 11.943], [5.49, 7.291, 9.737], [3.813, 3.337, 11.983], [4.683, 9.671, 10.009], [5.906, 7.376, 8.092], [2.033, 2.744, 19.706], [9.01, 2.637, 19.636], [6.76, 3.222, 14.83], [8.932, 7.045, 23.356], [5.503, 7.891, 19.646], [1.929, 8.3, 21.772], [0.076, 9.791, 16.173], [1.932, 0.325, 21.967], [3.681, 9.712, 22.256], [5.431, 8.3, 21.774], [7.277, 5.368, 18.211], [0.185, 5.896, 23.78], [3.681, 3.089, 23.727], [8.932, 5.573, 21.97], [0.182, 8.335, 23.729], [5.43, 3.049, 21.771], [7.178, 3.088, 23.726], [7.181, 8.338, 23.732], [3.683, 0.649, 23.78], [7.294, 5.891, 15.979], [3.756, 4.219, 19.918], [0.345, 1.669, 19.71], [3.682, 4.46, 22.256], [0.182, 9.71, 22.258], [7.213, 1.608, 19.816], [6.068, 3.687, 17.809], [0.182, 3.087, 23.725], [7.181, 0.648, 23.785], [1.932, 3.05, 21.771], [7.222, 9.402, 20.128], [1.732, 4.01, 18.078], [3.682, 5.898, 23.783], [3.493, 9.484, 20.152], [8.931, 8.3, 21.774], [5.434, 0.324, 21.966], [0.409, 0.454, 17.883], [5.414, 6.318, 18.219], [5.43, 5.574, 21.967], [0.126, 6.894, 20.008], [7.181, 9.71, 22.26], [5.339, 1.338, 18.124], [1.933, 7.045, 23.354], [5.564, 2.788, 19.659], [6.071, 8.429, 12.249], [7.176, 0.12, 18.279], [8.931, 0.324, 21.971], [9.078, 6.567, 17.987], [5.432, 1.795, 23.354], [7.274, 6.847, 19.741], [8.931, 1.796, 23.356], [5.431, 7.045, 23.356], [7.18, 5.899, 23.78], [3.334, 7.363, 15.969], [3.772, 0.125, 18.58], [3.763, 1.651, 20.026], [0.182, 0.648, 23.781], [1.933, 1.797, 23.354], [1.782, 6.579, 18.154], [0.187, 9.443, 19.753], [1.828, 8.082, 19.619], [7.18, 4.461, 22.256], [0.235, 4.156, 20.189], [0.183, 4.461, 22.255], [9.021, 1.106, 18.168], [7.114, 4.209, 20.082], [9.015, 4.055, 18.22], [8.902, 8.093, 19.576], [1.934, 5.575, 21.964], [0.138, 5.395, 18.616], [3.678, 8.339, 23.726], [8.931, 3.05, 21.772], [3.55, 5.544, 18.366], [9.16, 1.027, 14.787], [8.11, 0.762, 12.362], [2.273, 1.446, 18.017], [7.094, 0.871, 16.313], [0.567, 7.178, 15.323], [5.724, 2.339, 16.277], [4.606, 5.582, 13.869], [1.792, 8.631, 15.807], [7.854, 9.278, 12.324], [1.728, 4.226, 14.836], [8.382, 9.038, 17.842], [2.165, 9.357, 17.795], [8.158, 9.358, 14.288], [8.914, 7.797, 15.81], [5.378, 9.312, 18.228], [0.194, 1.393, 13.098], [3.767, 4.551, 16.586], [6.423, 5.105, 14.361], [3.048, 5.665, 15.042], [2.213, 2.914, 16.279], [3.628, 7.027, 19.846], [0.472, 1.892, 16.321], [3.863, 1.88, 15.771]]}, "structure_after_r2SCAN": {"cell_angstrom": [10.5, 10.5, 29.0], "elements": "Si O O O O O O O O O Si Si O Si O O O O O Si O O Si Si Si O O Si O O O O O Si Si Si Si O O O Si O Si O O Si O Si O O O O O O O Si Si O O Si O Si Si O O Si O O O O O Si Hf Hf O Hf Hf O O O Hf O Hf O O O O O O O O O O O Hf Hf O O O O O O O O O O O Hf O O O Hf O Hf Hf O Hf O O Hf O Hf Hf O O Hf O O Hf O O Hf Hf O Hf O O O Hf O Hf O O Hf La O O O O Sn O Sn Sn O O O O La O O O Sn Sn Sn O O O", "tags": "01001000000011111010000110011010001111010101011010101011001001100001111011121212221222222221112211222112122112121211121212221112211121211112122111111111111111111111111", "positions_angstrom": [[1.001, 0.464, 6.213], [0.66, 8.957, 9.778], [0.733, 9.462, 5.586], [10.414, 1.648, 5.871], [1.652, 10.046, 11.864], [9.079, 9.995, 8.55], [3.467, 5.588, 7.425], [7.79, 6.24, 5.225], [2.524, 7.428, 5.6], [0.857, 7.606, 7.538], [3.625, 1.691, 6.676], [9.263, 5.832, 5.807], [9.788, 8.838, 12.178], [3.2, 9.706, 12.607], [6.145, 2.074, 12.155], [8.43, 3.381, 12.174], [7.11, 5.693, 12.311], [1.061, 4.887, 7.774], [3.651, 8.407, 11.75], [0.24, 6.236, 8.167], [2.949, 3.075, 7.163], [9.174, 3.035, 7.904], [0.988, 7.881, 5.935], [8.262, 4.879, 11.543], [2.573, 3.634, 11.048], [4.939, 6.402, 5.276], [7.831, 2.153, 5.847], [0.867, 1.145, 11.597], [0.208, 6.215, 9.751], [4.55, 7.909, 7.357], [4.715, 1.75, 10.071], [6.599, 3.22, 7.904], [0.977, 0.293, 7.819], [2.572, 4.368, 8.037], [7.655, 2.082, 11.59], [0.056, 10.287, 9.054], [0.569, 5.943, 11.292], [7.602, 9.03, 10.353], [10.41, 6.859, 5.215], [2.922, 9.47, 14.144], [3.802, 6.824, 6.392], [7.779, 2.175, 9.986], [9.294, 2.764, 6.281], [8.058, 4.688, 9.895], [5.089, 1.95, 6.009], [5.082, 8.378, 10.885], [2.949, 4.154, 9.574], [7.906, 3.385, 8.882], [1.892, 2.179, 10.928], [3.947, 0.714, 7.91], [3.969, 0.607, 12.372], [9.305, 6.053, 7.432], [10.435, 0.806, 10.319], [6.349, 5.993, 7.387], [1.596, 4.762, 11.65], [4.642, 1.91, 11.673], [7.565, 9.588, 8.881], [6.233, 4.165, 5.45], [1.272, 7.311, 11.789], [6.339, 5.727, 5.78], [6.504, 0.295, 8.655], [4.971, 0.479, 9.113], [0.642, 8.732, 11.37], [2.498, 0.951, 5.765], [7.126, 8.416, 7.862], [6.422, 2.822, 6.317], [9.533, 4.225, 5.555], [9.635, 5.655, 11.954], [5.498, 7.268, 9.724], [3.867, 3.315, 11.965], [4.684, 9.661, 9.959], [5.906, 7.376, 8.092], [2.186, 2.826, 19.19], [9.136, 2.693, 19.114], [6.476, 3.524, 14.372], [9.11, 7.12, 22.832], [5.651, 7.984, 19.128], [2.106, 8.374, 21.248], [0.356, 9.462, 15.93], [2.109, 0.399, 21.442], [3.858, 9.786, 21.732], [5.608, 8.374, 21.25], [7.429, 5.456, 17.706], [0.362, 5.97, 23.256], [3.858, 3.163, 23.203], [9.109, 5.647, 21.446], [0.359, 8.41, 23.204], [5.607, 3.123, 21.246], [7.355, 3.162, 23.202], [7.358, 8.412, 23.207], [3.86, 0.723, 23.256], [7.374, 6.059, 15.536], [3.897, 4.282, 19.293], [0.459, 1.728, 19.242], [3.859, 4.535, 21.731], [0.359, 9.784, 21.734], [7.357, 1.683, 19.264], [6.157, 3.83, 17.324], [0.359, 3.161, 23.201], [7.358, 0.722, 23.261], [2.109, 3.124, 21.246], [7.399, 9.482, 19.598], [1.802, 4.01, 17.501], [3.859, 5.972, 23.259], [3.773, 9.497, 19.68], [9.108, 8.374, 21.25], [5.611, 0.398, 21.442], [0.556, 0.386, 17.559], [5.602, 6.427, 17.71], [5.608, 5.649, 21.443], [0.261, 6.946, 19.504], [7.358, 9.785, 21.736], [5.458, 1.461, 17.649], [2.11, 7.119, 22.83], [5.686, 2.907, 19.154], [6.017, 8.54, 12.218], [7.305, 0.202, 17.744], [9.108, 0.398, 21.447], [9.259, 6.622, 17.447], [5.609, 1.87, 22.83], [7.444, 6.923, 19.227], [9.108, 1.87, 22.831], [5.608, 7.12, 22.832], [7.357, 5.973, 23.256], [3.605, 7.09, 15.876], [3.953, 0.218, 18.145], [3.916, 1.72, 19.58], [0.359, 0.722, 23.257], [2.11, 1.871, 22.83], [1.876, 6.631, 17.645], [0.355, 9.502, 19.259], [2.015, 8.069, 19.168], [7.357, 4.535, 21.731], [0.408, 4.208, 19.675], [0.36, 4.535, 21.731], [9.179, 1.133, 17.613], [7.301, 4.272, 19.566], [9.161, 4.098, 17.68], [9.045, 8.163, 19.045], [2.111, 5.649, 21.44], [0.285, 5.422, 18.117], [3.855, 8.413, 23.202], [9.108, 3.124, 21.248], [3.749, 5.681, 17.657], [9.246, 1.059, 14.65], [8.266, 0.762, 12.262], [2.374, 1.428, 17.632], [7.159, 1.134, 15.839], [1.169, 6.936, 14.731], [5.674, 2.502, 15.814], [4.415, 5.884, 13.394], [2.132, 8.46, 15.642], [7.838, 9.306, 12.277], [1.692, 4.093, 14.388], [8.515, 9.097, 17.299], [2.441, 9.342, 17.47], [8.152, 9.343, 14.223], [9.234, 7.697, 15.298], [5.55, 9.408, 17.712], [0.301, 1.514, 12.992], [3.868, 4.444, 15.973], [6.191, 5.417, 14.057], [2.846, 5.68, 14.563], [2.281, 2.831, 15.787], [3.786, 7.05, 19.275], [0.62, 1.722, 15.906], [3.897, 1.729, 15.39]]}, "run_times": ["melt and quench of 2 cells with the learned potential PET-MAD, 64 runs (167 atoms): 2,199 to 6,487 s each on 4 vCPUs (AMD EPYC, Intel Xeon).", "r²SCAN relaxation, 127 runs (167 atoms): 126 to 1,233 s each on 16 vCPUs (AMD EPYC, Intel Xeon).", "HSE06 single point, 4 runs (167 atoms): 661 to 1,401 s each on 16 vCPUs (AMD EPYC, Intel Xeon)."]}